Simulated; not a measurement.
{"material": "amorphous Ge₃₆P₇Se₅₁S₆", "nominal_atomic_percent": {"Ge": 36.0, "P": 7.0, "S": 6.0, "Se": 51.0}, "how_its_cells_were_made": "A learned potential (a NEP) cooled 6 melts of about 100 atoms (starting temperature 1200 K) at 0.7 K/ps, under 0.3 GPa, and another, PET-MAD, annealed them. VASP, in r²SCAN+rVV10 without spin, then relaxed each glass's atoms and volume at 0 K. The melts were cooled under a load, which was chosen to bring six trial glasses near their measured densities. So fast a quench leaves more disorder than a real glass has, and the composition may really crystallise or unmix.", "cell": "Number 5 of 6. One cell's values scatter about the glass's.", "atoms_in_the_cell": {"Ge": 36, "P": 6, "S": 6, "Se": 50}, "structure": {"method": "A learned potential's quench, last relaxed in r²SCAN+rVV10 by our DFT code.", "cubic_cell_side_angstrom": 14.036, "positions_angstrom": {"Ge": [[7.18, 10.09, 10.0], [1.67, 5.94, 7.28], [11.25, 0.75, 10.96], [12.97, 13.21, 2.28], [6.21, 11.23, 13.2], [0.24, 7.32, 12.7], [11.55, 9.09, 13.29], [5.53, 0.52, 13.78], [13.96, 0.44, 9.0], [3.85, 6.2, 1.38], [4.8, 12.45, 8.54], [0.24, 1.62, 3.22], [3.96, 10.04, 1.2], [12.09, 5.23, 6.49], [12.77, 3.71, 9.7], [5.23, 5.99, 5.19], [12.56, 8.85, 5.92], [10.18, 3.07, 5.24], [1.86, 13.02, 8.87], [7.49, 5.5, 8.5], [8.23, 0.47, 4.82], [12.73, 9.98, 2.98], [9.52, 6.04, 0.14], [7.68, 3.18, 0.33], [5.11, 3.03, 10.09], [7.5, 8.54, 5.24], [2.59, 7.81, 10.29], [4.97, 7.16, 10.9], [6.68, 3.54, 7.0], [7.62, 11.6, 6.85], [6.36, 0.25, 11.37], [13.4, 11.18, 7.79], [11.11, 3.76, 12.93], [2.66, 13.35, 2.03], [6.53, 11.85, 3.27], [2.95, 4.69, 12.51]], "P": [[10.46, 11.14, 10.8], [9.78, 13.17, 10.15], [3.29, 13.74, 13.89], [8.34, 11.12, 11.79], [12.51, 2.96, 5.86], [8.48, 13.3, 11.94]], "S": [[6.85, 13.23, 8.19], [6.31, 4.02, 4.85], [9.56, 5.14, 12.09], [13.42, 0.32, 11.17], [1.76, 9.06, 11.84], [0.81, 11.14, 9.46]], "Se": [[13.26, 1.24, 1.1], [6.26, 7.16, 7.04], [9.32, 12.46, 5.41], [3.13, 12.68, 6.87], [9.49, 1.84, 3.31], [3.95, 11.54, 3.14], [5.03, 5.3, 9.26], [10.36, 1.49, 13.04], [11.99, 9.31, 8.16], [12.25, 13.32, 7.78], [6.1, 9.29, 0.67], [5.46, 2.55, 0.99], [6.01, 0.08, 4.3], [11.17, 11.76, 2.18], [0.81, 11.88, 1.68], [2.61, 1.31, 3.31], [7.21, 7.9, 11.02], [1.89, 4.75, 0.55], [0.54, 2.69, 8.53], [2.46, 8.27, 1.46], [13.3, 8.75, 0.75], [5.83, 7.61, 3.61], [8.61, 1.88, 6.79], [12.23, 5.82, 8.78], [3.71, 13.61, 10.3], [5.0, 5.85, 12.93], [13.75, 6.74, 5.53], [4.9, 2.14, 7.88], [3.4, 11.53, 13.32], [9.46, 8.39, 0.23], [8.69, 9.92, 8.14], [11.38, 11.45, 12.88], [4.92, 10.22, 9.35], [10.8, 2.5, 9.39], [13.27, 4.04, 11.98], [5.9, 10.49, 5.71], [11.35, 4.76, 1.03], [2.4, 8.21, 7.98], [9.89, 5.44, 5.51], [13.22, 14.02, 4.51], [7.19, 2.57, 11.08], [2.95, 5.46, 5.17], [7.54, 5.43, 1.27], [13.55, 3.75, 4.0], [0.11, 10.6, 5.56], [12.18, 7.93, 11.4], [3.32, 2.51, 11.59], [6.94, 12.93, 0.84], [1.75, 5.59, 10.61], [10.92, 8.78, 4.26]]}}, "density": {"method": "The volume that VASP's r²SCAN+rVV10 gave after the learned potential's quench.", "known_error": "It was about 4% under the measured density in 32 chalcogenide glasses and films.", "g_per_cm3": 4.17}, "thermal_conductivity": {"method": "Calculated by the harmonic theory of Allen and Feldman, in r²SCAN+rVV10 without spin, by our plane-wave PAW DFT code. That relaxed the cell's atoms again at its volume, to 0.003 eV/Å, and found its force constants by perturbation theory, at 300 eV and Γ. They were interpolated to 4×4×4 wavevectors, with the long-ranged forces of the Born charges. A mode's diffusivity sums its couplings to the others by the heat flux, and we gave that sum's delta function a Gaussian's standard deviation of 0.47 meV, which is four spacings of the lower half of the modes. The modes have Bose–Einstein statistics, and the structure is frozen at every temperature. Anharmonicity, the long free paths of sound waves, any electrons' heat and a film's interfaces are left out.", "known_error": "It usually reads low, and it failed its check on changes. For about 35 chalcogenide glasses and films at room temperature, it gave a median of about 0.75 of the measured value, and 0.6 to 1.15 for eight in ten. Most bulk selenides read about 0.7, as did Ge₂Sb₂Te₅, the best-measured film, while one laboratory's films and two Te-rich glasses mostly read high. It followed the changes among bulk Ge–Ga–Se glasses, but among like tellurides it did worse than assuming none. Other temperatures are unchecked, and many such glasses soften or crystallise below 600 K.", "at_300_k_w_per_m_k": 0.16, "along_x_y_and_z_at_300_k_w_per_m_k": [0.154, 0.195, 0.132], "by_temperature_w_per_m_k": {"100 K": 0.141, "150 K": 0.152, "200 K": 0.156, "250 K": 0.159, "300 K": 0.16, "400 K": 0.162, "500 K": 0.163, "600 K": 0.163}}, "dielectric_response": {"method": "Perturbation theory in r²SCAN+rVV10 by our DFT code, on one shifted k-point, with the ions' part from the harmonic modes at Γ. One soft mode can dominate that part in a cell.", "known_error": "These weren't checked against measurements, and defect levels in a quenched cell's gap can inflate them. In 99 chalcogenide cells the electronic constant was a median 6% above that of a method in VASP, and the static one 9%.", "electronic_dielectric_constant": 7.68, "static_dielectric_constant": 12.7, "mean_born_charges_e": {"Ge": 2.24, "P": -0.11, "S": -1.64, "Se": -1.4}}, "run_times": ["r²SCAN+rVV10 relaxation, perturbation theory with a field and Allen–Feldman sums in our DFT code (98 atoms): 803 s on 16 vCPUs (AMD EPYC)."]}